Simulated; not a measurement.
{"formula": "KBaBP2O8", "space_group": "Cc", "property": "spin–orbit splittings at the band edges", "method": {"name": "r²SCAN with spin–orbit coupling", "program": "dft", "known_error": "In our tests on 11 semiconductors with no atom heavier than tellurium, r²SCAN's split-off energies were typically 5% under the measured ones (in Carrier and Wei, arXiv:cond-mat/0403409), while its gaps are usually too narrow, and its spin splittings have had only one test against measurement (Sakano et al., arXiv:1205.3005)."}, "notes": ["The bands, and so the gap, were made self-consistent with spin–orbit coupling, with no atom moved.", "Coordinates of k are in the reciprocal axes of the conventional cell.", "The remaining notes are on the crystal's structure and ground state.", "The gap in r²SCAN is typically 20 to 30% too narrow, by our tests."], "structure": {"cell": {"a": 10.176, "b": 10.166, "c": 8.723, "beta": 124.07}, "sites": [["K", "4a", 0, 0.0733, 0], ["Ba", "4a", 0.1139, 0.3105, 0.4979], ["B", "4a", 0.4274, 0.1347, 0.2452], ["P", "4a", 0.2492, 0.3273, 0.9907], ["P", "4a", 0.3549, 0.0711, 0.4993], ["O", "4a", 0.0708, 0.2856, 0.8494], ["O", "4a", 0.1784, 0.0617, 0.4087], ["O", "4a", 0.2659, 0.4653, 0.0623], ["O", "4a", 0.2946, 0.2252, 0.1486], ["O", "4a", 0.3382, 0.3037, 0.9003], ["O", "4a", 0.4003, 0.0469, 0.3561], ["O", "4a", 0.4237, 0.1979, 0.6072], ["O", "4a", 0.4491, 0.0511, 0.1248]], "relaxed_in": "r²SCAN", "starting_structure": "a calculated one from the Materials Project"}, "values": {"r²SCAN_gap_without_the_coupling_eV": 6.09, "r²SCAN_gap_with_the_coupling_eV": 6.08, "valence_top_at": "near k = (0.03, 0.56, −0.03)", "conduction_bottom_at": "Γ", "valence_spin_splitting_meV": 9, "conduction_spin_splitting_meV": 0, "conduction_spin_splitting_coefficient_α_eV_Å": "under 0.05"}, "ground_state": {"method": "r²SCAN", "program": "dft", "energy_above_hull_meV_per_atom": 0, "magnetic_order": "none"}, "notes_on_the_results": {"notes": ["Without the coupling, neither edge is a threefold level that lies clear of the other bands, so no split-off energy is given.", "Spins at the valence edge: the band's two branches lie 8.5 meV apart. The edge is a valley away from the k-points at which time reversal makes them meet, so it has no linear coefficient.", "Spins at the conduction edge: the band's two branches lie within 1 meV of each other. Near Γ they have no splitting that is linear in k, or one with a coefficient under 0.05 eV Å. The fit gives about 0.007, which is too small to be resolved here."]}, "run_times": {"this_property": ["r²SCAN+SOC single point with band energies (26 atoms, 32 k-points, with a search for the band edges over many further k-points): 65 s on 16 vCPUs (AMD EPYC)."]}}